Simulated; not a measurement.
{"formula": "Mg2AgZn", "space_group": "Pmmm", "property": "Bader charges", "method": {"name": "r²SCAN, with Bader's analysis of the density", "program": "our DFT code", "known_error": "In our tests on over 100 crystals, our DFT code's and VASP's mean charges of an element differed by 0.01 e in the median, and by about 0.3 e at most, in perchlorates, where our DFT code's match a calculation with all the electrons."}, "notes": ["A Bader charge is not an oxidation state: in a salt it's usually smaller, and in an alloy it also counts how the atoms share the space.", "Our own script averages the atoms' charges, and gives any maximum of the density on a bond between two like atoms of a non-metal or metalloid to those atoms.", "Electrons between the atoms, as in an electride, count as an atom's unless the density has a maximum there."], "values": {"mean_charges_e": {"Mg": 1.55, "Ag": -1.62, "Zn": -1.48}, "mean_basin_volumes_Å3": {"Mg": 6.3, "Ag": 30.0, "Zn": 28.1}}, "structure": {"cell": {"a": 3.263, "b": 3.294, "c": 6.577}, "sites": [["Mg", "2q", 0, 0, 0.2521], ["Ag", "1f", 0.5, 0.5, 0], ["Zn", "1h", 0.5, 0.5, 0.5]], "relaxed_in": "r²SCAN", "starting_structure": "a calculated one from the Alexandria database"}, "ground_state": {"method": "r²SCAN", "program": "our DFT code", "energy_above_hull_meV_per_atom": 31, "magnetic_order": "none"}, "notes_on_the_results": {"notes": ["The remaining notes are on the crystal's structure and ground state.", "The crystal's structure is within 0.1 Å of space group P4/mmm."]}, "run_times": {"this_property": ["Our DFT code, r²SCAN single point with Bader charges (4 atoms, 2,940 k-points): 24 s on 4 vCPUs (AMD EPYC)."]}}